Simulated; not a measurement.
{"material": "amorphous Sb₂₉S₃₈Se₃₃", "nominal_atomic_percent": {"S": 38.0, "Sb": 29.0, "Se": 33.0}, "how_its_cells_were_made": "A learned potential (a NEP) made 4 melts of about 100 atoms. Molecular dynamics on the forces of r²SCAN+rVV10, by our DFT code at Γ and a low cutoff, cooled them from 1200 to 300 K at 14 K/ps, under 0.3 GPa. The same functional and build, without spin, then relaxed each glass's atoms and volume at 0 K. The load was chosen to bring six trial glasses near their measured densities when a learned potential cooled them. So fast a quench leaves more disorder than a real glass has, and keeps some of its melt's bonds. The composition may really crystallise or unmix.", "cell": "Number 4 of 4. One cell's values scatter about the glass's.", "atoms_in_the_cell": {"S": 39, "Sb": 30, "Se": 34}, "structure": {"method": "A quench on DFT's forces, last relaxed in r²SCAN+rVV10 by our DFT code.", "cubic_cell_side_angstrom": 14.582, "positions_angstrom": {"S": [[2.77, 5.64, 5.5], [7.06, 0.82, 2.86], [7.11, 11.82, 9.76], [10.39, 9.09, 9.62], [7.91, 8.95, 1.05], [12.65, 0.44, 7.13], [8.9, 2.39, 0.58], [12.97, 6.54, 3.0], [4.12, 2.4, 0.27], [5.93, 1.61, 10.57], [14.16, 10.51, 5.15], [11.32, 3.12, 9.82], [8.58, 3.59, 4.48], [6.17, 12.05, 2.67], [2.58, 14.26, 7.11], [12.56, 2.16, 14.31], [13.98, 13.44, 7.1], [3.92, 3.62, 7.94], [11.5, 8.03, 14.47], [5.52, 3.86, 0.52], [3.41, 6.27, 2.25], [14.14, 12.49, 0.98], [13.22, 0.44, 10.61], [10.09, 0.52, 12.29], [0.08, 3.4, 8.03], [4.6, 0.01, 7.43], [3.07, 12.06, 0.72], [14.51, 10.49, 12.18], [12.52, 2.71, 1.7], [7.87, 5.8, 13.53], [0.95, 13.86, 3.6], [10.45, 0.45, 3.53], [11.58, 8.12, 6.22], [10.86, 6.19, 11.65], [9.76, 5.56, 1.75], [7.97, 12.93, 11.24], [1.39, 1.2, 13.0], [11.91, 3.37, 5.6], [7.87, 3.19, 8.14]], "Sb": [[9.2, 8.08, 11.58], [8.87, 8.11, 8.01], [8.53, 9.37, 3.43], [10.13, 5.49, 4.19], [9.96, 1.89, 5.58], [9.2, 4.45, 9.83], [6.94, 6.72, 1.07], [1.73, 6.27, 8.49], [10.32, 2.78, 13.26], [2.08, 3.11, 1.52], [5.74, 4.76, 12.79], [2.65, 9.86, 7.39], [5.11, 14.2, 1.91], [13.03, 12.67, 4.91], [14.04, 2.16, 5.99], [1.32, 11.12, 2.18], [12.52, 13.79, 12.61], [4.97, 10.5, 1.24], [10.9, 0.73, 9.84], [8.46, 0.0, 1.03], [1.5, 6.95, 3.84], [5.11, 2.19, 6.35], [12.7, 10.14, 7.15], [3.06, 13.91, 4.67], [2.02, 9.51, 13.09], [12.04, 5.84, 0.82], [4.81, 5.84, 4.19], [2.12, 2.28, 8.95], [4.72, 11.26, 10.3], [0.24, 3.31, 12.38]], "Se": [[0.63, 12.58, 12.33], [5.87, 8.86, 12.59], [6.26, 14.11, 14.16], [12.69, 6.54, 7.34], [11.07, 11.38, 2.21], [12.52, 0.84, 2.91], [3.34, 1.95, 4.49], [12.57, 11.1, 0.39], [6.03, 11.19, 13.51], [1.02, 8.86, 0.8], [4.79, 11.25, 7.69], [7.02, 2.46, 12.3], [5.35, 8.38, 4.8], [9.36, 11.65, 12.42], [3.75, 13.67, 10.78], [11.12, 9.22, 3.2], [14.4, 4.93, 3.56], [1.04, 4.73, 14.39], [0.27, 7.51, 6.64], [4.8, 7.51, 14.18], [0.22, 7.58, 10.19], [7.5, 1.22, 9.08], [1.61, 13.03, 10.16], [1.53, 7.13, 12.1], [11.36, 11.93, 11.17], [1.09, 0.86, 0.59], [3.77, 7.89, 8.53], [9.95, 5.73, 7.69], [3.24, 9.44, 4.79], [2.35, 3.94, 10.94], [10.9, 11.72, 6.22], [7.34, 7.18, 9.97], [8.12, 7.13, 4.64], [12.38, 7.62, 12.46]]}}, "density": {"method": "The volume that r²SCAN+rVV10 gave in our DFT code, after its own quench.", "known_error": "It wasn't checked against measurements of glasses with Sb or Te.", "g_per_cm3": 4.06}, "thermal_conductivity": {"method": "Calculated by the harmonic theory of Allen and Feldman, in r²SCAN+rVV10 without spin, by our plane-wave PAW DFT code. That relaxed the cell's atoms again at its volume, to 0.003 eV/Å, and found its force constants by perturbation theory, at 300 eV and Γ. They were interpolated to 4×4×4 wavevectors, with the long-ranged forces of the Born charges. A mode's diffusivity sums its couplings to the others by the heat flux, and we gave that sum's delta function a Gaussian's standard deviation of 0.4 meV, which is four spacings of the lower half of the modes. The modes have Bose–Einstein statistics, and the structure is frozen at every temperature. Anharmonicity, the long free paths of sound waves, any electrons' heat and a film's interfaces are left out.", "known_error": "It usually reads low, and it failed its check on changes. For about 35 chalcogenide glasses and films at room temperature, it gave a median of about 0.75 of the measured value, and 0.6 to 1.15 for eight in ten. Most bulk selenides read about 0.7, as did Ge₂Sb₂Te₅, the best-measured film, while one laboratory's films and two Te-rich glasses mostly read high. It followed the changes among bulk Ge–Ga–Se glasses, but among like tellurides it did worse than assuming none. Other temperatures are unchecked, and many such glasses soften or crystallise below 600 K. Those checks were on cells that learned potentials had cooled, and none has tested cells that DFT cooled.", "at_300_k_w_per_m_k": 0.138, "along_x_y_and_z_at_300_k_w_per_m_k": [0.135, 0.142, 0.138], "by_temperature_w_per_m_k": {"100 K": 0.124, "150 K": 0.132, "200 K": 0.135, "250 K": 0.137, "300 K": 0.138, "400 K": 0.139, "500 K": 0.14, "600 K": 0.14}}, "dielectric_response": {"method": "Perturbation theory in r²SCAN+rVV10 by our DFT code, on one shifted k-point, with the ions' part from the harmonic modes at Γ. One soft mode can dominate that part in a cell.", "known_error": "These weren't checked against measurements, and defect levels in a quenched cell's gap can inflate them. In 99 chalcogenide cells the electronic constant was a median 6% above that of a method in VASP, and the static one 9%.", "electronic_dielectric_constant": 7.61, "static_dielectric_constant": 17.7, "mean_born_charges_e": {"S": -1.35, "Sb": 2.72, "Se": -0.86}}, "run_times": ["r²SCAN+rVV10 relaxation, perturbation theory with a field and Allen–Feldman sums in our DFT code (103 atoms): 2,295 s on 16 vCPUs (Intel Xeon)."]}